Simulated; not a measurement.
{"formula": "La5MgCu4", "space_group": "P4/mmm", "property": "orbital make-up of the electronic states", "method": {"name": "r²SCAN, with Löwdin's projections of the states", "program": "our DFT code", "known_error": "In our tests on 61 crystals, our DFT code and VASP agreed within 0.05 eV on a centre and 1 point on a share nine times in ten, but another choice of orbitals often changes a share by 10 to 60% of itself, and typically moves a centre by 0.1 eV, or by 0.3 for an early metal's d and 0.7 for a metal's p."}, "notes": ["Our DFT code projects the states on free atoms' orbitals, made orthogonal by Löwdin's method, and our own script averages over energy, so counts and shares are approximate.", "A shell's centre is the mean energy of the middle 80% of its filled states, over all its element's atoms, and its marks are the means around their 10% and 90% points. Its count includes its share of the bonds, so a formally empty shell has one too.", "Energies are from the Fermi level, and states are counted down to −12 eV, or −17 for La 5d. A shell may have gaps between its marks, so its centre is a mean and needn't be a level. Weight in a distant band can pull a mark far out, and the centre too.", "Densities of states are of both spins, and are converged to about 5%, except beside narrow peaks and in dips. Those at the Fermi level are averaged over about 0.1 eV, so beside a steep edge they take in its tail.", "The rest of the states lies in shells that aren't named, such as most elements' outer s, or in no orbital, as between the atoms. Most metals' empty p shells aren't projected on, so their neighbours' counts and shares take in part of that weight.", "The d shell of La is wide enough to take in part of the neighbours' states, so its weight in the filled states and at the Fermi level can be too high.", "The f shell of La is empty in the free atom, so its count is mixed in from other states, and its weight in the filled states and at the Fermi level depends much on the projection."], "structure": {"cell": {"a": 3.668, "c": 19.105}, "sites": [["La", "1a", 0, 0, 0], ["La", "2g", 0, 0, 0.1905], ["La", "2g", 0, 0, 0.3761], ["Mg", "1d", 0.5, 0.5, 0.5], ["Cu", "2h", 0.5, 0.5, 0.0943], ["Cu", "2h", 0.5, 0.5, 0.2872]], "relaxed_in": "r²SCAN", "starting_structure": "a calculated one from the Alexandria database"}, "values": {"filled_shells": {"La 5d": {"electrons_per_atom": 2.4, "centre_eV": -1.74, "lower_mark_eV": -3.7, "upper_mark_eV": -0.2}, "La 4f": {"electrons_per_atom": 0.2, "centre_eV": -1.32, "lower_mark_eV": -3.2, "upper_mark_eV": -0.1}, "Cu 3d": {"electrons_per_atom": 9.7, "centre_eV": -3.04, "lower_mark_eV": -3.4, "upper_mark_eV": -2.6}}, "states_at_the_fermi_level_per_eV_per_atom": 0.84, "mean_states_per_eV_per_atom_in_ranges_from_the_fermi_level": {"−1.5 to 0 eV": 0.68, "−0.3 to 0 eV": 0.83, "0 to 0.3 eV": 1.06, "0 to 1.5 eV": 1.11}, "shares_at_the_fermi_level_percent": {"La 5d": 67, "La 4f": 7, "Cu 3d": 6, "the rest": 19}, "states_at_the_fermi_level_per_eV_per_atom_of_its_element": {"La 5d": 1.13, "La 4f": 0.12, "Cu 3d": 0.13}}, "ground_state": {"method": "r²SCAN", "program": "our DFT code", "energy_above_hull_meV_per_atom": 48, "magnetic_order": "none"}, "notes_on_the_results": {"notes": ["Within 1.5 eV of the Fermi level the density of states, per eV and atom and averaged over about 0.1 eV, is highest (1.78) at the upper end of that range. Within 1.5 eV of the Fermi level it is lowest (0.26) at the lower end of that range."]}, "run_times": {"this_property": ["Our DFT code, r²SCAN single point with density of states (10 atoms, 300 k-points, 1,296-point k-mesh for the density of states): 25 s on 16 vCPUs (AMD EPYC)."]}}